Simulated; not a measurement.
{"step": "Co(CH2CCH2)(CO)2* → Co(CH2CCH2)(CO)* + CO*", "face": "Co(0001)", "about": "Part of a network of reactions for the thermal atomic layer deposition of Co on itself. The slab was cut from the crystal at rev-vdW-DF2's lattice (a = 2.478, c = 4.003 Å), and is 6.0 Å thick, with its lowest 50% of atoms held. It's a magnet in rev-vdW-DF2, with up to 1.7 μB on an atom, and the learned potentials that proposed its structures take no spin. In rev-vdW-DF2's tests of this slab with Cl, CO and an adatom, a finer k-mesh than the energies' moved an energy of adsorption by up to 0.02 eV (1.2%), a wider cell (where the site was the same) by 0.01 eV (0.7%), and more held layers by 0.02 eV (0.9%), where the percentages are of those energies' mean size. r²SCAN+rVV10 makes the clean slab a stronger magnet than rev-vdW-DF2 does (1.80 μB an atom against 1.67), and can stand apart on it: counted from CH₄ and H₂, it puts a C atom 0.67 eV higher, against at most 0.13 on the pure metals without spin.", "method": "Plane-wave PAW DFT in our DFT code. rev-vdW-DF2 made the structures and vibrations, from starts that learned potentials proposed, and r²SCAN+rVV10, optB88-vdW and RPBE are single points on those structures. optB88-vdW is close kin to rev-vdW-DF2, so their agreement shows little, and RPBE has no dispersion, so it binds large fragments too weakly. A star marks what is adsorbed. Each fragment is alone in its cell on a clean face, where a film that grows is crowded and rough. Energies are electronic, with no zero-point energy unless they say so. The slab is Co64, with its lowest 32 atoms held, in a cell of 0.85 nm² by 22.5 Å, with a dipole correction. Its k-mesh is 2×2 shifted for structures and 3×3 shifted for energies, which are extrapolated from a Gaussian smearing of 0.2 eV. Each energy had a search for lower electronic states. rev-vdW-DF2's also tested for a magnet, and the other methods have spin only where it found one. Wavenumbers are with the slab held still, so by the reduced mass the stretch of a bond to one of its atoms is too low, by up to about half where that atom is much the lighter. Reactants and products are each at their lowest found, and apart, from runs that aren't among those timed here. Atoms count as bonded within 1.22 times the sum of their covalent radii plus 0.1 Å, and hollows of different stacking aren't told apart.", "search": "The learned potential PET-MAD began 18 scans and 40 guesses with the bonds half made, and refined the lowest, which it also tried at 24 other places. Another learned potential climbed from 32 copies of the lowest tops. DFT tried 4 of the lowest paths, and a lower one may exist. Moves between sites and conformers are taken to be faster than the step. One calculator jumped between all these structures, which is the likely cause of any warning on its trajectory's energy.", "known_errors": ["Against 15 barriers of small molecules on Ru, Rh, Ir and NiAl, derived from measurements (three are those of functionals that match molecular beams, one of them RPBE), the mean absolute error was 0.41 eV (46% of the mean size) in rev-vdW-DF2, 0.50 (55%) in r²SCAN+rVV10, 0.35 (39%) in optB88-vdW and 0.16 (18%) in RPBE. On average rev-vdW-DF2 put the 7 from the gas 0.56 eV (77%) too low, the 5 splittings on the surface 0.29 eV (31%) too low and the 3 recombinations 0.28 eV (22%) too high. In rev-vdW-DF2, 29 differences between them of over 0.2 eV (0.87 on average) were 58% off, and 86% had the right sign. So rev-vdW-DF2 missed our pass mark (0.2 eV and 25%, with differences under 50% off and 85% right in sign). RPBE met it. Trends between faces are barely tested. No measured case had a halogen, a precursor or a large ligand, or was on Mo or a silicide.", "In all 26 whole reactions that were checked against tabulated enthalpies (of metal halides, carbonyls and RuO₄), all four methods put the way from the gaseous precursor to the film too far uphill, by a mean 1.6 to 1.9 eV a molecule (47% to 57% of the mean size). Their spread doesn't show this error, and how it's shared among the steps is unknown.", "A random 162 steps were searched again on PET-MAD alone, about three times as hard and from another seed. In rev-vdW-DF2 its top was over 0.1 eV lower (about 14% of a typical barrier) in 24, and that much higher in 11. Only 10 of the lower ones were converged saddles that lead to the products, and those were at most 0.5 eV lower.", "As a test of the program alone, VASP made r²SCAN+rVV10 single points on the same structures for 1099 steps of smaller fragments without spin. Its barriers differed from our DFT code's by a mean 0.004 eV (0.6% of their mean size), and by at most 0.03."], "outcome": "The top is a saddle that was converged on DFT's forces, with a negative curvature along its mode. DFT relaxations from its two sides gave the structures before and after it. Those could stop at 0.05 eV/Å, so either may be a shelf and no true minimum. The Co–O distance is already 2.24 Å in the minimum before this saddle, which is past what counts as a bond. ", "top_above_the_reactants_eV": {"rev-vdW-DF2": 0.07, "r²SCAN+rVV10": 0.06, "optB88-vdW": 0.02, "RPBE": -0.19, "range": "0.26 eV, of values near zero (0.05 eV without RPBE)"}, "reaction_energy_eV": {"rev-vdW-DF2": -0.26, "r²SCAN+rVV10": -0.28, "optB88-vdW": -0.28, "RPBE": -0.43, "range": "0.17 eV, 54% of their mean size (0.02 eV without RPBE)", "signs": "agree"}, "rates": {"about": "By transition-state theory, at kT/h over the highest in free energy of the top and the two sides, with no tunnelling, diffusion or count of equivalent paths. Where two fragments meet, a constant is per site, and is to be multiplied by both coverages. The adsorbate's atoms vibrate harmonically on a rigid slab, with imaginary modes and those under 50 cm⁻¹ raised to that, which understates the entropy of what is loosely bound.", "°C": [200, 300, 400], "forward": {"rev-vdW-DF2_zero_point_change_to_the_top_eV": -0.01, "rev-vdW-DF2_prefactor_over_the_top_at_300_°C_per_s": "8.7e+12", "log10_rate_constant_per_s": {"rev-vdW-DF2": [12.2, 12.4, 12.5], "r²SCAN+rVV10": [12.4, 12.5, 12.6], "optB88-vdW": [12.8, 12.8, 12.9], "RPBE": [13.0, 13.1, 13.1], "range": [0.8, 0.7, 0.6], "range_without_RPBE": [0.6, 0.4, 0.4]}}, "backward": {"rev-vdW-DF2_zero_point_change_to_the_top_eV": 0.0, "rev-vdW-DF2_prefactor_over_the_top_at_300_°C_per_s": "4.6e+12", "log10_rate_constant_per_s": {"rev-vdW-DF2": [9.1, 9.7, 10.2], "r²SCAN+rVV10": [9.1, 9.7, 10.2], "optB88-vdW": [9.4, 10.0, 10.4], "RPBE": [8.0, 8.9, 9.5], "range": [1.4, 1.1, 0.9], "range_without_RPBE": [0.3, 0.3, 0.2]}}}, "in_rev-vdW-DF2": {"apart": {"Co(CH2CCH2)(CO)2*": "Co to 3 Co; C to 2 Co (×2); C to 1 Co; C to 3 Co (×2)", "Co(CH2CCH2)(CO)*": "Co to 3 Co; C to 1 Co; C to 2 Co (×2); C to 3 Co", "CO*": "C to 3 Co"}, "along_the_path": {"before": {"eV_against_the_top_on_the_structures_mesh": 0.0, "parting_Co1–O10_Å": 2.24, "bonded": "Co to 3 Co; C to 1 Co; C to 2 Co; C to 3 Co (×2)"}, "top": {"eV_against_the_top_on_the_structures_mesh": 0.0, "parting_Co1–O10_Å": 2.44, "bonded": "Co to 3 Co; C to 1 Co; C to 2 Co; C to 3 Co (×2)"}, "after": {"eV_against_the_top_on_the_structures_mesh": -0.13, "parting_Co1–O10_Å": 3.43, "bonded": "Co to 4 Co; C to 1 Co; C to 3 Co (×3)"}}, "at_the_top": {"bonds_to_the_slab_Å": {"Co1–Co(s)": [2.26, 2.47, 2.5], "C5–Co(s)": [1.94], "C6–Co(s)": [2.07, 2.25], "C9–Co(s)": [1.88, 1.96, 2.0], "C11–Co(s)": [1.99, 2.02, 2.07]}, "own_bonds_Å": {"Co1–C2": 2.02, "Co1–C5": 1.95, "C2–C5": 1.4, "C5–C6": 1.44, "C9–O10": 1.22, "Co1–C11": 1.9, "C11–O12": 1.22}, "bader_charge_e": -1.24, "bader_charges_e": {"Co1": 0.52, "C2": -0.15, "C5": -0.3, "C6": -0.24, "C9": 0.47, "O10": -1.08, "C11": 0.41, "O12": -1.05}, "work_function_eV": {"clean": 5.21, "with_it": 5.03}, "d_band_centre_of_the_bonded_atoms_when_clean_eV": -1.39, "moment_of_the_cell_μB": {"clean": 106.89, "with_it": 104.47}, "largest_move_of_a_slab_atom_Å": 0.15, "wavenumbers_cm-1": "25 77 106 116 128 157 172 211 220 235 266 307 322 333 354 384 395 412 450 478 596 688 829 888 940 977 1033 1309 1368 1451 1549 1571 2656 2958 2985 3062", "structure_Å": "Co1 0.00 0.00 1.89; C2 -1.02 1.35 3.00; H3 -0.46 2.28 2.84; H4 -1.24 1.12 4.05; C5 -1.79 0.77 1.99; C6 -3.09 0.15 1.85; H7 -3.13 -0.97 1.95; H8 -3.91 0.63 2.41; C9 2.53 -0.39 1.39; O10 2.35 -0.11 2.57; C11 0.08 -1.85 1.48; O12 0.06 -2.71 2.35; Co(s) -1.09 -1.15 0.00; Co(s) 1.36 -1.13 0.13; Co(s) 0.14 1.11 -0.07; Co(s) -2.32 1.04 0.15; Co(s) -3.59 -1.10 0.04; Co(s) 3.82 -1.10 0.11; Co(s) 2.62 1.06 0.01; Co(s) 0.14 -3.31 0.01"}}, "notes": ["In RPBE the top lies below the reactants or the products, so the barrier is only the rise to the higher of those."], "doubts": ["Some of these results are doubtful; see the notes after them."], "notes_on_the_results": {"doubts": ["Co(CH2CCH2)(CO)2* changes the cell's moment by -2.8 μB in rev-vdW-DF2, but by -0.2 in r²SCAN+rVV10, so their magnetic states may differ.", "On a rigid slab the saddle has no imaginary mode, so its lowest one is left out of the rates."]}, "run_times": ["a search for a fragment's poses with the learned potential PET-MAD (76 atoms): 1,374 s on 16 vCPUs (Intel Xeon).", "a search for a step's saddles with the learned potential PET-MAD (76 atoms): 1,435 s on 16 vCPUs (AMD EPYC).", "rev-vdW-DF2 search for a saddle and its ends in our DFT code, with the learned potential PET-MAD choosing the steps, 4 runs (76 atoms): 456 to 9,116 s each on 16 vCPUs (AMD EPYC, Intel Xeon).", "rev-vdW-DF2 relaxation of a slab in our DFT code (64 atoms): 82 s on 16 vCPUs (Intel Xeon).", "rev-vdW-DF2 single point on a slab in our DFT code, with a search for lower electronic states, 3 runs (64 to 76 atoms): 131 to 294 s each on 16 vCPUs (AMD EPYC, Intel Xeon).", "r²SCAN+rVV10 single point on a slab in our DFT code, with a search for lower electronic states, 2 runs (64 to 76 atoms): 241 to 282 s each on 16 vCPUs (AMD EPYC).", "optB88-vdW single point on a slab in our DFT code, with a search for lower electronic states, 2 runs (64 to 76 atoms): 277 to 339 s each on 16 vCPUs (Intel Xeon).", "RPBE single point on a slab in our DFT code, with a search for lower electronic states, 2 runs (64 to 76 atoms): 124 to 339 s each on 16 vCPUs (AMD EPYC, Intel Xeon).", "searches for saddles and their ends with a learned potential, and not DFT (76 atoms): 32 s on one shared H100.", "rev-vdW-DF2 force constants of an adsorbate by finite differences in our DFT code, 2 runs (76 atoms): 777 to 1,391 s each on 16 vCPUs (AMD EPYC, Intel Xeon)."]}